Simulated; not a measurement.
{"formula": "CoSn", "space_group": "P6/mmm", "property": "dilute substitutional solute", "of": {"solute": "Au"}, "method": {"name": "r²SCAN supercell, relaxed in a fixed cell and corrected for its strain", "program": "dft", "known_error": "In pure non-magnetic metals, plain r²SCAN missed 22 measured heats of solution by 0.13 eV on average and up to 0.5, 32 changes of volume by 0.6 Å³ and up to 3.8, with transition metals' the worst, and 18 bindings with a vacancy by 0.07 eV and up to 0.2, and all three heats at saturation were 0.3 to 0.7 eV too high; no compound was checked; no magnet was checked in this functional."}, "notes": ["One atom of Au took the place of one of Sn or Co in an antiferromagnetic supercell of 48 atoms that repeats every 10.0 Å, and the atoms were relaxed in the fixed cell. Each of four unlike sites was calculated.", "An element's sites are numbered in the order in which the structure lists them.", "The values leave out spin–orbit coupling.", "The remaining notes are on the crystal's structure and ground state.", "r²SCAN puts the magnetic metals Cr, Fe and Co too low in energy beside many of their compounds, so one that has been made can seem unstable, most of all where that element is among its competing phases. r²SCAN puts grey tin, the reference for Sn, about 0.1 eV per atom too far below white tin, the metal (against the real difference in Mehl et al., arXiv:2010.07168). So a metal's formation energy can be about 0.1 eV too high for each Sn atom, as our fit to measured intermetallics also finds, with a wide scatter. That changes its energy above the hull only where elemental Sn is a competing phase.", "r²SCAN can give a metal moments that are too large, or that the real one lacks, and can choose the wrong order."], "caution": "Some of these results are doubtful; see the notes after them.", "values": {"heat_of_solution_from_its_element_eV": null, "heat_of_solution_at_saturation_eV": null, "change_of_volume_Å3_per_solute_atom": null}, "structure": {"cell": {"a": 5.256, "c": 4.291}, "sites": [["Co", "3f", 0.5, 0, 0], ["Sn", "1a", 0, 0, 0], ["Sn", "2d", "1/3", "2/3", 0.5]], "relaxed_in": "r²SCAN", "starting_structure": "a calculated one from the Materials Project"}, "ground_state": {"method": "r²SCAN", "program": "dft", "energy_above_hull_meV_per_atom": 52, "magnetic_order": "antiferromagnetic"}, "notes_on_the_results": {"notes": ["With the Au on Co, a check fails. It changes the moments of atoms over 5.0 Å away by up to 0.7 μB, so the supercell has left the crystal's magnetic state. So the numbers below are only as calculated, and none counts as a value.", "Its heat of solution on Sn2 is 0.43 eV, counted from fcc Au (space group Fm-3m). By these energies the host lies above a mixture of other phases, and so can't grow in equilibrium. The conditions that those would set stand in for its growth, with a chemical potential, counted from the element at 0 K, of 0.00 eV for Sn. The heat would be 0.58 eV on Sn1, 0.63 eV on Co and 0.85 eV on Co. At saturation the heat on Sn2 is 0.72 eV, with chemical potentials, counted from the elements at 0 K, of −0.29 eV for Au and 0.00 eV for Sn, in equilibrium with elemental Sn and solid Au₂Sn₃ from our own calculations. That heat depends on how stable solid Au₂Sn₃ really is, for which only a predicted structure was used. The higher the heat at saturation, the less dissolves. The host lies 52 meV per atom above its competing phases of other formulas, and is taken as level with them for the chemical potentials, which is a convention: setting them by the host and some of those phases could move a heat by many times that much.", "With the Au on Sn2, relaxing moves the nearest atoms: 6 Co by 0.06 Å outwards on average; 3 Sn by 0.16 Å inwards on average. The Au ends 0.06 Å off the site, and as nearest neighbours has 6 Co at 2.69 Å and 3 Sn at 2.84 to 2.89 Å. By the cell's stress and the host's bulk modulus, each atom of Au would shrink the crystal by 1.0 Å³, or 6% of a mean atom's volume. The Au has next to no moment.", "On Sn1 the Au would change the volume by −0.2 Å³, and has 6 Co at 2.63 to 2.68 Å. On Co it would change the volume by +8.5 Å³, and has 4 Co at 2.66 Å and 6 Sn at 2.71 to 2.75 Å.", "No site between the atoms was calculated. Each cell was relaxed again after the Au had been pushed 0.3 Å off its place, so that no symmetry could hold it. That gained no more than 0.02 eV. A lower form may still have been missed. Zero-point motion and the entropy of vibrations are left out.", "The remaining notes are on the crystal's structure and ground state.", "A non-collinear magnetic order, of which none was calculated, is likely to be lower.", "In its magnetic order, a distortion strains the crystal by up to 1.7% and shifts atoms by up to 0.02 Å, which is averaged out in the structure that is given."]}, "run_times": {"this_property": ["Choice of a supercell: 4 s on 16 vCPUs (Intel Xeon).", "r²SCAN single point (12 atoms, 864 k-points, spin-polarised): 44 s on 16 vCPUs (AMD EPYC).", "r²SCAN single point, 6 runs (spin-polarised): from 31 s (12 atoms, 864 k-points) to 8.4 min (48 atoms, 6×6×6 k-mesh) on 16 vCPUs (AMD EPYC), summing to 22 min.", "r²SCAN relaxation in a fixed cell, 12 runs (48 atoms, 3×3×3 k-mesh, spin-polarised): from 56 s (4 steps) to 5.4 min (6 steps) on 16 vCPUs (AMD EPYC), summing to 29 min.", "Together these used 14 vCPU-hours.", "Its runs, timed or not, include those on the perfect crystal, but not any shared ones behind its elements' energies and its competing phases."]}}